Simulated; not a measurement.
{"formula": "BaCa2La", "space_group": "P4/mmm", "property": "orbital make-up of the electronic states", "method": {"name": "r²SCAN, with Löwdin's projections of the states", "program": "our DFT code", "known_error": "In our tests on 61 crystals, our DFT code and VASP agreed within 0.05 eV on a centre and 1 point on a share nine times in ten, but another choice of orbitals often changes a share by 10 to 60% of itself, and typically moves a centre by 0.1 eV, or by 0.3 for an early metal's d and 0.7 for a metal's p."}, "notes": ["Our DFT code projects the states on free atoms' orbitals, made orthogonal by Löwdin's method, and our own script averages over energy, so counts and shares are approximate.", "A shell's centre is the mean energy of the middle 80% of its filled states, over all its element's atoms, and its marks are the means around their 10% and 90% points. Its count includes its share of the bonds, so a formally empty shell has one too.", "Energies are from the Fermi level, and states are counted down to −12 eV, or −17 for Ba 5p and La 5d. A shell may have gaps between its marks, so its centre is a mean and needn't be a level. Weight in a distant band can pull a mark far out, and the centre too.", "Densities of states are of both spins, and are converged to about 5%, except beside narrow peaks and in dips. Those at the Fermi level are averaged over about 0.1 eV, so beside a steep edge they take in its tail.", "The rest of the states lies in shells that aren't named, such as most elements' outer s, or in no orbital, as between the atoms. Most metals' empty p shells aren't projected on, so their neighbours' counts and shares take in part of that weight.", "The empty d shells of Ba and Ca are projected on for the shares, and not for the counts.", "The d shells of Ba, Ca and La are wide enough to take in part of the neighbours' states, so their weight in the filled states and at the Fermi level can be too high.", "The f shell of La is empty in the free atom, so its count is mixed in from other states, and its weight in the filled states and at the Fermi level depends much on the projection.", "These states are calculated without spin–orbit coupling, which would split Ba 5p."], "caution": "The crystal's structure or ground state is in some doubt; see the notes after the results.", "structure": {"cell": {"a": 4.344, "c": 9.926}, "sites": [["Ba", "1a", 0, 0, 0], ["Ca", "2h", 0.5, 0.5, 0.2803], ["La", "1b", 0, 0, 0.5]], "relaxed_in": "r²SCAN", "starting_structure": "a calculated one from the Alexandria database"}, "values": {"filled_shells": {"Ba 5p": {"electrons_per_atom": 6.0, "centre_eV": -14.44, "lower_mark_eV": -14.6, "upper_mark_eV": -14.3}, "La 5d": {"electrons_per_atom": 2.8, "centre_eV": -0.64, "lower_mark_eV": -1.5, "upper_mark_eV": -0.1}, "La 4f": {"electrons_per_atom": 0.1, "centre_eV": -0.42, "lower_mark_eV": -1.1, "upper_mark_eV": -0.1}}, "states_at_the_fermi_level_per_eV_per_atom": 0.95, "mean_states_per_eV_per_atom_in_ranges_from_the_fermi_level": {"−1.5 to 0 eV": 1.09, "−0.3 to 0 eV": 1.38, "0 to 0.3 eV": 0.96, "0 to 1.5 eV": 1.93}, "shares_at_the_fermi_level_percent": {"La 5d": 37, "Ba 5d": 27, "Ca 3d": 19, "La 4f": 2, "the rest": 15}, "states_at_the_fermi_level_per_eV_per_atom_of_its_element": {"Ba 5d": 1.0, "Ca 3d": 0.36, "La 5d": 1.42, "La 4f": 0.081}}, "ground_state": {"method": "r²SCAN", "program": "our DFT code", "energy_above_hull_meV_per_atom": 65, "magnetic_order": "antiferromagnetic"}, "notes_on_the_results": {"notes": ["Within 1.5 eV of the Fermi level the density of states, per eV and atom and averaged over about 0.1 eV, is highest (5.30) at the upper end of that range. Within 1.5 eV of the Fermi level it is lowest (0.70) at −1.15 eV.", "The remaining notes are on the crystal's structure and ground state.", "Only some starts reach its moments, and DFT often gives such a metal moments that the real one lacks, so this one's may not be real.", "In its magnetic order, a distortion strains the crystal by up to 1.0% and shifts atoms by up to 0.02 Å, which is averaged out in the structure that is given."]}, "run_times": {"this_property": ["Our DFT code, r²SCAN single point with density of states, 4 runs (16 atoms, 128 k-points, 960-point k-mesh for the density of states, spin-polarised): 10 to 17 min each on 16 vCPUs, summing to 52 min.", "Of these, the runs added for the analysis of the shells (methods run: r²SCAN) used 7.3 vCPU-hours.", "Of these, the runs added for the analysis of the Fermi level (methods run: r²SCAN) used 6.6 vCPU-hours.", "A calculation may also rest on runs that weren't added for it."]}}